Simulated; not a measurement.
{"formula": "Cu2TiAl", "space_group": "Fm-3m", "property": "Bader charges", "method": {"name": "r²SCAN, with Bader's analysis of the density", "program": "our DFT code", "known_error": "In our tests on over 100 crystals, our DFT code's and VASP's mean charges of an element differed by 0.01 e in the median, and by about 0.3 e at most, in perchlorates, where our DFT code's match a calculation with all the electrons."}, "notes": ["A Bader charge is not an oxidation state: in a salt it's usually smaller, and in an alloy it also counts how the atoms share the space.", "Our own script averages the atoms' charges, and gives any maximum of the density on a bond between two like atoms of a non-metal or metalloid to those atoms.", "Electrons between the atoms, as in an electride, count as an atom's unless the density has a maximum there."], "structure": {"cell": {"a": 5.98}, "sites": [["Cu", "8c", 0.25, 0.25, 0.25], ["Ti", "4a", 0, 0, 0], ["Al", "4b", 0.5, 0.5, 0.5]], "relaxed_in": "r²SCAN", "starting_structure": "a measured one from the Crystallography Open Database"}, "values": {"mean_charges_e": {"Cu": -1.31, "Ti": 1.34, "Al": 1.28}, "mean_basin_volumes_Å3": {"Cu": 17.2, "Ti": 10.1, "Al": 8.9}}, "ground_state": {"method": "r²SCAN", "program": "our DFT code", "energy_above_hull_meV_per_atom": 0, "magnetic_order": "none"}, "run_times": {"this_property": ["Our DFT code, r²SCAN single point with Bader charges (4 atoms, 16×16×16 k-mesh): 7 s on 4 vCPUs (AMD EPYC)."]}}